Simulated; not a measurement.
{"formula": "Ta4MoAs4", "space_group": "I4/m", "property": "optical response and colour of a metal", "method": {"name": "r²SCAN", "program": "dft", "known_error": "In our tests on 21 metals, its reflectance near 633 nm missed the measured one by 4 percentage points in the median, but by 19 to 28 in copper, TiN and AuAl₂, and in an earlier test by 38 in VN."}, "notes": ["The spectrum is that of independent particles, without local fields or spin–orbit coupling. The free electrons' damping isn't calculated, but taken as 0.1 eV. The transitions between bands are smeared by 0.1 eV, and their lifetimes, which would smooth peaks and dips, are left out.", "A reflectance is a flat surface's at normal incidence, and the colour is that of its mirror reflection in daylight. They and ε are means over polarisations. The film is free-standing and has that mean ε, and the sunlight is AM1.5G. The sphere is far smaller than the wavelength, and a value for a range is a mean over photon energy.", "The lowest plasmon is taken as the first energy at which ε₁ rises through zero with an ε₂ under 2, or under 5 if that zero is sharp. The strongest peak of energy loss can lie far higher. Over 8 eV ε₁ often grazes zero, so the plasmon can be many eV wide, and another zero could have counted. Its energy hasn't been tested against measurement."], "values": {"unscreened_plasma_energy_of_free_electrons_eV": 2.7, "least_unscreened_plasma_energy_over_polarisations_eV": 2.58, "polarisation_of_plasmon_and_onset": "none, as they are those of the mean ε", "lowest_plasmon_eV": 21.78, "interband_onset_eV": null, "reflectance_percent": {"450 nm": 44, "550 nm": 50, "633 nm": 50, "650 nm": 51}, "permittivity_at_633_nm": {"ε1": 4.4, "ε2": 20}, "interband_ε2": {"0.5 eV": 63, "0.75 eV": 39, "1 eV": 30, "1.25 eV": 28, "1.5 eV": 27, "2 eV": 20, "3 eV": 15, "5 eV": 11}, "colour_CIELAB": {"L*": 75, "a*": 0, "b*": 6, "C*": 6}, "sunlight_absorbed_by_an_opaque_piece_percent": 47, "daylight_through_a_10_nm_film_percent": 25, "width_of_hyperbolic_range_eV": 0.0, "absorption_of_a_small_sphere_in_water_um2_per_um3": {"400 to 700 nm": 13, "700 to 1350 nm": 4.7}, "mean_interband_ε2_from_800_to_2500_nm": 35}, "structure": {"cell": {"a": 9.749, "c": 3.455}, "sites": [["Ta", "8h", 0.3074, 0.3737, 0], ["Mo", "2a", 0, 0, 0], ["As", "8h", 0.0542, 0.2829, 0]], "relaxed_in": "r²SCAN", "starting_structure": "a calculated one, made by putting other elements into a structure from the Materials Project or the Crystallography Open Database and relaxing it with the learned potential PET-OMat"}, "ground_state": {"method": "r²SCAN", "program": "dft", "energy_above_hull_meV_per_atom": 0, "magnetic_order": "none"}, "notes_on_the_results": {"notes": ["The free electrons' plasma energy is 2.70 eV (2.8 across c and 2.6 along c). The mean ε₁ first rises through zero at 0.30 eV, but with an ε₂ of 75 that is too damped to count as a plasmon. The lowest zero that is sharp, or has little loss, is the plasmon at 21.78 eV.", "Up to 8 eV, the mean ε₂ of the transitions between bands has a local peak of 63 at 0.5 eV. It is already over 1 at 0.3 eV, the lowest energy that is looked at, so no onset is given. A clear window, in which it stays under 1 just above the plasmon, is looked for only where the plasmon lies under 5 eV.", "At 633 nm, by axis, ε is 6.9 + 17i across c and −0.46 + 26i along c. Depending on the polarisation, it reflects 47% across c and 58% along c, a contrast of 11 points.", "The absorption of a small sphere of it in water has no strong, clear peak between 0.5 and 5 eV, but rises to 43 μm² per μm³ by 5 eV. The sphere's plasmon needs ε₁ near −3.5 and a small ε₂.", "From 4.80 eV to 5.55 eV, ε₁ is negative for one polarisation and positive for another, and that is the widest of several such stretches. But to count as hyperbolic it has to be larger in size than ε₂ in both, and no such range is 0.05 eV wide. Within that stretch it comes nearest at 5.32 eV, where ε is −0.73 + 10i across c and 1.2 + 9.6i along c."]}, "run_times": {"this_property": ["r²SCAN single point with independent-particle optics (9 atoms, 375 k-points, 74 empty bands): 23 min on 4 vCPUs (AMD EPYC)."]}}